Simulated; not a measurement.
{"what": "Decomposition of CH3CN in the gas", "formula": "C2H3N", "about": "The first step by which one uncharged molecule falls into two, in the gas, which competes with atomic layer deposition. Routes of several steps, chains of radicals, reactions between molecules and those on surfaces weren't searched, and any of them can be far faster. The molecule is a precursor, a co-reactant or a possible by-product of a cycle that deposits a conductor, and may never have been made. Formulas show which atoms are joined, and no multiple bonds.", "method": {"program": "Our DFT code, in Gaussian basis sets, with all electrons and scalar relativity (X2C), but for the values that are marked as in plane waves.", "search": "The learned potential OrbMol-v2 searched each species' shapes, conformers and spins. It also ranked the breaking of every bond outside a ring, and the usual eliminations, in which an atom or group moves through a ring of up to six to another that then leaves. It sought the saddles of up to six with low products. DFT followed the loss of each ligand from a metal, and what the potential found likeliest of the rest. Retro-ene steps, those that break two bonds of a ring, and most within one alkyl group weren't searched.", "structures": "The lowest few forms of each low spin, and the saddles, were relaxed in PBE0-D3(BJ), which also gave the harmonic vibrations. That used x2c-TZVPPall on C and H, and the energies' basis on other atoms.", "energies": "Single points on those structures, each with a search for lower electronic states, in x2c-TZVPPall (quadruple zeta from K on) with added diffuse functions, and with no counterpoise correction. Open shells are unrestricted, and so is a singlet where that lowers it. Each species has the spin that is lowest in ωB97M-V, which is the main method, and a saddle has the molecule's. ωB97M(2) is a double hybrid, which can fail badly for a partly filled d shell.", "CCSD(T)": "On restricted Hartree–Fock orbitals, in x2c-TZVPPall, plus MP2's change on going to x2c-QZVPPall with added diffuse functions. Hf to Hg instead have cc-pwCVTZ-PP and cc-pwCVQZ-PP, with core potentials. The valence is correlated, with any shells just under it. It isn't extrapolated to a complete basis.", "ωB97M-V in PySCF": "A repeat in a second code, PySCF, on the same structures, in def2-TZVPPD, which has core potentials beyond Kr and otherwise no relativity.", "plane_waves": "Four functionals that are used on metals' surfaces are shown for comparison, and enter no rate. They are PAW single points on the same structures and spins, with 10 Å or more between periodic images, and cutoffs centred on 510 or 570 eV. RPBE has no dispersion, and optB88-vdW is close kin to rev-vdW-DF2, so their agreement shows little.", "thermal_terms": "An ideal gas of rigid rotors with unscaled harmonic vibrations, in one conformer. The entropy of modes under about 100 cm⁻¹ is damped by Grimme's formula. All the methods share these terms, and the spin–orbit shift.", "charges_and_bond_orders": "Intrinsic charges come from our DFT code's own form of intrinsic atomic orbitals, and bond orders are Wiberg–Mayer indices in similar orbitals.", "rates": "A channel with a saddle has transition-state theory's rate, with no tunnelling. One without is a rough ceiling, as no path was calculated: the equilibrium constant, times the rate at which its products would rejoin at every collision of hard spheres 5 Å across. That ceiling and kT/h cap every channel. A barrier to rejoining, a change of spin or the need to line up can make the real rate lower by powers of ten. Each is then slowed to 100 Pa of N2 by Lindemann and Hinshelwood's formula, with strong collisions and harmonic states. They're forward rates alone, and an error of 10 kJ/mol changes one 8-fold at 300 °C. The shared entropies' error can be tenfold too, and isn't in the spread."}, "check_against_measurements": "On 36 measured main-group bond enthalpies (nearly all to H, halogens or alkyls, and none of them to Ga or In), ωB97M-V is off by a mean of 10 kJ/mol (3.1%), and passes the marks that were set beforehand. Against 5 measured rates of silanes' and aluminium alkyls' eliminations at high pressure, the rates were off by a mean factor of 18.1 in ωB97M-V, 19.8 in PBE0-D3(BJ) and 86.0 in r²SCAN-D4. As free-energy barriers, in ωB97M-V, 8 differences between them of over 0.2 eV (0.68 on average) were 29% off, and 100% had the right sign. So ωB97M-V missed our pass mark (tenfold, with differences under 50% off and 85% right in sign). No transition metal's rate was checked, nor the slowing at low pressure.", "searched": {"starts_of_the_molecule": 16, "channels_ranked_by_the_learned_potential": 3, "saddles_sought": 0, "saddles_that_it_found": 0}, "doubts": ["A molecule with a ring or a multiple bond often falls apart fastest by a shift of hydrogen, a retro-ene step or its ring's opening, which the total lacks."], "channels": [{"reaction": "CH3CN → CH2CN + H", "how": "a covalent bond breaks", "products_less_the_molecule": {"enthalpy_at_298_K_kJ_per_mol": {"ωB97M-V": 401.5, "PBE0-D3(BJ)": 384.4, "r²SCAN-D4": 374.3, "ωB97M(2)": 406.0, "CCSD(T)": 402.6, "ωB97M-V in PySCF": 401.6}, "agreement": "They agree on its sign, and span 32 kJ/mol, or 8% of ωB97M-V's.", "the_same_in_plane_waves": {"rev-vdW-DF2": 391.1, "r²SCAN+rVV10": 374.8, "optB88-vdW": 386.4, "RPBE": 370.0}, "PBE0-D3(BJ)_entropy_at_298_K_and_1_bar_J_per_mol_K": 120}, "ceiling_on_the_forward_rate_at_300_°C": {"log10_per_s_in_100_Pa_of_N2": {"ωB97M-V": -21.2, "PBE0-D3(BJ)": -19.8, "r²SCAN-D4": -19.0, "ωB97M(2)": -21.6, "CCSD(T)": -21.3}, "in_ωB97M-V": {"at_high_pressure": {"log10_per_s": -19.6, "Arrhenius_energy_kJ_per_mol": 404, "log10_of_the_prefactor_per_s": 17.3}, "log10_of_the_share_of_10_Pa_of_this_reactant_that_this_step_alone_would_split_at_equilibrium": -13.1}}}], "these_channels_together": {"conditions": "10 Pa of the vapour in 100 Pa of N2. In ωB97M-V at 300 °C the fastest is CH3CN → CH2CN + H, which has only a ceiling. It's for single molecules, with no oligomer counted.", "fastest_of_them_at_300_°C": "the same in every method", "log10_of_the_ceiling_on_the_forward_rate_per_s": {"100 °C": {"ωB97M-V": -40.4, "PBE0-D3(BJ)": -38.1, "r²SCAN-D4": -36.8, "ωB97M(2)": -41.0, "CCSD(T)": -40.5}, "200 °C": {"ωB97M-V": -28.7, "PBE0-D3(BJ)": -27.0, "r²SCAN-D4": -26.0, "ωB97M(2)": -29.2, "CCSD(T)": -28.9}, "300 °C": {"ωB97M-V": -21.2, "PBE0-D3(BJ)": -19.8, "r²SCAN-D4": -19.0, "ωB97M(2)": -21.6, "CCSD(T)": -21.3}, "400 °C": {"ωB97M-V": -16.0, "PBE0-D3(BJ)": -14.8, "r²SCAN-D4": -14.2, "ωB97M(2)": -16.3, "CCSD(T)": -16.1}}, "spread_across_methods_in_powers_of_ten": {"100 °C": 4.1, "200 °C": 3.2, "300 °C": 2.6, "400 °C": 2.2}, "°C_at_which_the_ceiling_on_the_forward_rate_reaches_0.01_per_s": {"ωB97M-V": "over 800", "PBE0-D3(BJ)": "over 800", "r²SCAN-D4": "over 800", "ωB97M(2)": "over 800", "CCSD(T)": "over 800"}, "°C_at_which_CH3CN → CH2CN + H_alone_would_split_1%_of_10_Pa_of_its_reactant_at_equilibrium": {"ωB97M-V": "over 800", "PBE0-D3(BJ)": "over 800", "r²SCAN-D4": "over 800", "ωB97M(2)": "over 800", "CCSD(T)": "over 800"}}, "species": [{"species": "CH3CN", "spin_in_ωB97M-V": "singlet", "in_PBE0-D3(BJ)": {"bond_lengths_Å": {"C–H": [1.09], "C–C": [1.45], "C–N": [1.15]}, "dipole_moment_D": 4.05, "highest_filled_level_eV": -9.49, "orbital_gap_eV": 9.1, "zero_point_energy_kJ_per_mol": 119.2, "entropy_at_298_K_J_per_mol_K": 242, "atoms_Å": "C 0.000 0.000 0.000; H 0.787 0.729 0.194; H -0.130 -0.622 0.886; H 0.305 -0.633 -0.834; C -1.240 0.679 -0.318; N -2.223 1.217 -0.570"}}, {"species": "CH2CN", "spin_in_ωB97M-V": "doublet", "in_PBE0-D3(BJ)": {"bond_lengths_Å": {"C–H": [1.08], "C–C": [1.38], "C–N": [1.17]}, "atoms_Å": "C 0.000 0.000 0.000; H 0.649 0.857 0.109; H -0.564 -0.137 -0.911; C -0.109 -0.915 1.022; N -0.201 -1.690 1.887"}}, {"species": "H", "spin_in_ωB97M-V": "doublet"}], "relaxed_again_in_plane_waves": {"method": "From the same search, relaxed in rev-vdW-DF2 with the spin held, and with vibrations by finite differences. Its entropy is harmonic, at 1 bar, with softer modes raised to 50 cm⁻¹.", "species": [{"species": "CH3CN", "in_rev-vdW-DF2": {"spin": "singlet", "entropy_at_298_K_J_per_mol_K": 244, "wavenumbers_cm⁻¹_(imaginary_as_negative)": "362 363 918 1022 1022 1362 1424 1424 2277 2965 3034 3035"}}]}, "run_times": ["search over shapes, conformers and spins, with the learned potential OrbMol-v2, 2 runs (5 to 6 atoms): 12 to 19 s each on 4 vCPUs (AMD EPYC).", "rev-vdW-DF2 relaxations and vibrations in plane waves, in our DFT code (6 atoms): 216 s on 8 vCPUs (AMD EPYC).", "single points in four functionals in plane waves, in our DFT code, 4 runs (1 to 6 atoms): 60 to 95 s each on 8 vCPUs (AMD EPYC).", "PBE0-D3(BJ) relaxations and vibrations, in our DFT code, 3 runs (1 to 6 atoms): 3 to 54 s each on 4 vCPUs (AMD EPYC).", "single points in four functionals, with PBE0's charges and bond orders, in our DFT code, 3 runs (1 to 6 atoms): 4 to 26 s each on 4 vCPUs (AMD EPYC).", "survey of the ways to fall apart, with the learned potential OrbMol-v2 (6 atoms): 15 s on 4 vCPUs (AMD EPYC).", "CCSD(T) in a triple-zeta basis, and MP2 in a quadruple-zeta one, in our DFT code, 3 runs (1 to 6 atoms): 2 to 13 s each on 4 vCPUs (AMD EPYC)."]}